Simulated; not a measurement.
{"formula": "NbPd2Pt2", "space_group": "C2/m", "property": "Bader charges", "method": {"name": "r²SCAN, with Bader's analysis of the density", "program": "our DFT code", "known_error": "In our tests on over 100 crystals, our DFT code's and VASP's mean charges of an element differed by 0.01 e in the median, and by about 0.3 e at most, in perchlorates, where our DFT code's match a calculation with all the electrons."}, "notes": ["A Bader charge is not an oxidation state: in a salt it's usually smaller, and in an alloy it also counts how the atoms share the space.", "Our own script averages the atoms' charges, and gives any maximum of the density on a bond between two like atoms of a non-metal or metalloid to those atoms.", "Electrons between the atoms, as in an electride, count as an atom's unless the density has a maximum there.", "The values leave out spin–orbit coupling."], "values": {"mean_charges_e": {"Nb": 1.62, "Pd": -0.23, "Pt": -0.58}, "mean_basin_volumes_Å3": {"Nb": 12.2, "Pd": 15.0, "Pt": 17.5}}, "structure": {"cell": {"a": 8.856, "b": 3.907, "c": 6.242, "beta": 134.44}, "sites": [["Nb", "2a", 0, 0, 0], ["Pd", "4i", 0.2007, 0, 0.599], ["Pt", "4i", 0.3997, 0, 0.1944]], "relaxed_in": "r²SCAN", "starting_structure": "a calculated one from the Alexandria database"}, "ground_state": {"method": "r²SCAN", "program": "our DFT code", "energy_above_hull_meV_per_atom": 65, "magnetic_order": "none"}, "run_times": {"this_property": ["Our DFT code, r²SCAN single point with Bader charges (5 atoms, 1,215 k-points): 26 s on 4 vCPUs (Intel Xeon)."]}}